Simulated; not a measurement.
{"material": "amorphous SiO₂/largely crystalline HfO₂ with an oxide layer of 75% Be and 25% Ca", "family": "dipole layers between amorphous silica and largely crystalline hafnia", "design": {"dopant": "Be", "codopant": "Ca", "share": 25}, "added_cations_1e14_per_cm2": {"Be": 5.44, "Ca": 1.81}, "method": "Learned potentials made this structure. NEP89 quenched the two films, and PET-MAD relaxed them, and then, with every mass set to 25 u, melted the middle of the stack at 5000 K, held it at 3200 K for 4.5 ps, cooled it to 1400 K in 9 ps and then to 100 K, and relaxed it. r²SCAN at 500 eV (PAW, Γ point, dipole correction) then relaxed it for up to 12 steps, towards 0.12 eV/Å. Atoms tagged 0 stayed where the potentials put them, and those tagged 2 moved as one body. The undoped stacks' and crystalline oxides' values were calculated beforehand in the DFT code, with the same PAW files. A threshold shift is the vacuum step of a blank, which is the same stack with a layer of HfO₂, less this stack's.", "check_against_measurements": "This method missed its check: for six elements, differences between mean shifts were 0.32 V off, where 0.25 was allowed and predicting no change gives 0.44. That supports a large change's direction, and not its size. The other quantities are unchecked. No measured shift was compared for Be. No measured shift was compared for Ca.", "limits": "There is no silicon channel, gate metal or fixed charge, and the layer was put at the interface by hand. The potentials have no explicit long-range electrostatics. PET-MAD's energies favour large dipoles more than r²SCAN's do, so it probably exaggerates differences between layers. The slab's free faces can set its gap. The melt's height is fixed by an assumed volume for each oxide, which the added thickness mostly repeats.", "note": "This is one small glass. Its step scatters from glass to glass by 0.6 to 1.2 V, depending on the layer, so only the mean of many is a prediction. A state's shares are as the DFT code divides it among the atoms, and another division would give other shares.", "zero_of_the_shifts": "The blank only adds HfO₂ to HfO₂, which should shift nothing, yet its vacuum step lies 0.26 ± 0.05 V from that of the stack with no layer, for an unknown cause. So the zero of these shifts is unsure by about that much, and those from the blank were mostly more negative than the measured ones. This layer's mean shift is negative from the blank and positive from the stack with no layer, so the calculation doesn't show which way it moves a threshold.", "threshold_shift_of_all_cells_V": {"mean": -0.222, "standard_error": 0.069, "cells": 128, "mean_from_the_stack_with_no_layer": 0.042}, "r2SCAN": {"vacuum_step_hafnia_less_silica_eV": -0.996, "slab_gap_eV": 4.403, "highest_filled_state_shares": {"Si": 0.04, "O": 0.93, "Hf": 0.0, "Be": 0.0, "Ca": 0.02}, "lowest_empty_state_shares": {"Si": 0.0, "O": 0.4, "Hf": 0.6, "Be": 0.0, "Ca": 0.0}, "threshold_shift_V": -0.53, "largest_force_left_eV_per_angstrom": 0.073, "dopants": {"Be": {"effective_coordination_number": 3.14, "oxygen_bond_angstrom": 1.606, "share_of_its_oxygens_on_Si": 0.32, "share_of_its_oxygens_on_Hf": 0.79}, "Ca": {"effective_coordination_number": 5.41, "oxygen_bond_angstrom": 2.355, "share_of_its_oxygens_on_Si": 0.67, "share_of_its_oxygens_on_Hf": 0.42}}, "Si_O_Si_bridges": 42, "oxygens_on_one_Si": 12, "O_O_bonds": 0}, "structure_from_the_learned_potentials": {"cell_angstrom": [10.5, 10.5, 28.0], "elements": "Si Si O O Si O Si O Si Si O O O O O O Si O O Si O O Si O O O O O Si O O O O Si O O Si Si O O Si O Si Si O O Si Si O O O O O O Si O O O O O O O Si O O Si O Si Si O O Si O O O Hf Hf O Hf Hf O Hf Hf O O O O O O Hf O O O O O O O O O Hf Hf O O O Hf Hf O O O Hf O O O O Hf O Hf O O Hf Hf O Hf Hf Hf Hf O O O O O Hf O Hf O O O O O Hf O O O Hf Be O Be Ca Be Be O O Ca O O Be Be O O O", "tags": "1010111100011110001000011011000000011001111000111010100111000110000100011122122211121221221112212221211211121222212111221211212111222211212111221111111111111111", "positions_angstrom": [[1.052, 4.594, 11.556], [3.743, 7.962, 6.328], [2.071, 8.85, 11.98], [6.683, 7.696, 8.223], [9.155, 8.383, 12.541], [1.281, 7.757, 9.718], [6.232, 4.05, 13.995], [2.718, 5.62, 9.37], [7.82, 4.75, 7.381], [2.595, 2.684, 7.658], [5.491, 1.182, 6.494], [4.37, 0.782, 10.857], [7.906, 0.491, 14.909], [10.327, 7.03, 16.348], [3.51, 7.64, 14.431], [7.615, 5.301, 8.9], [2.109, 6.927, 8.638], [10.08, 1.79, 8.494], [6.076, 6.495, 10.696], [6.416, 6.373, 9.108], [4.412, 10.348, 8.456], [3.906, 3.559, 7.977], [4.159, 0.345, 6.92], [8.937, 1.955, 12.95], [7.532, 8.273, 12.27], [9.396, 4.462, 7.218], [6.537, 4.601, 12.506], [6.33, 9.669, 10.229], [6.806, 7.455, 6.611], [1.114, 6.364, 7.506], [6.284, 1.548, 8.991], [2.072, 2.208, 9.094], [2.573, 7.153, 5.476], [4.028, 4.717, 9.098], [5.128, 5.672, 8.445], [0.483, 4.054, 10.059], [10.368, 8.712, 9.582], [6.64, 1.864, 7.426], [7.368, 5.939, 6.356], [10.433, 3.986, 12.594], [7.168, 4.286, 16.171], [2.362, 3.689, 11.998], [10.454, 2.366, 12.691], [9.496, 8.738, 6.683], [3.752, 9.564, 6.028], [1.523, 3.654, 6.984], [6.44, 9.437, 11.823], [0.509, 2.464, 9.667], [4.637, 4.309, 10.558], [0.493, 5.216, 5.288], [9.414, 9.935, 12.96], [6.892, 3.44, 7.148], [1.326, 6.135, 11.785], [9.544, 8.254, 8.244], [1.056, 6.641, 5.914], [9.874, 8.133, 11.065], [0.416, 10.152, 9.554], [0.435, 1.765, 11.177], [3.296, 7.754, 7.892], [2.926, 1.389, 6.767], [8.011, 1.134, 7.028], [8.382, 4.77, 17.069], [5.351, 5.329, 11.614], [10.473, 7.84, 5.731], [5.292, 7.533, 5.996], [9.605, 1.288, 7.0], [10.063, 10.273, 6.618], [5.358, 0.398, 9.7], [0.107, 3.94, 6.28], [7.954, 8.522, 6.141], [10.096, 2.412, 5.892], [8.292, 0.552, 13.363], [6.182, 0.838, 17.278], [0.283, 9.3, 18.98], [1.768, 4.041, 20.895], [8.488, 0.54, 22.277], [2.901, 2.957, 13.726], [4.486, 7.546, 20.701], [3.241, 0.542, 22.286], [5.902, 2.292, 21.176], [5.553, 5.679, 19.021], [9.888, 7.585, 18.315], [3.429, 8.752, 16.314], [9.739, 4.044, 20.69], [0.501, 2.364, 18.993], [9.738, 0.543, 20.694], [4.537, 2.295, 22.653], [7.859, 8.146, 15.356], [4.487, 0.546, 20.698], [0.655, 5.792, 21.176], [2.869, 1.866, 15.688], [7.422, 3.31, 14.855], [4.809, 10.078, 15.213], [9.736, 7.543, 20.691], [1.767, 7.544, 20.896], [0.624, 0.988, 16.735], [9.785, 2.295, 22.651], [7.345, 9.293, 22.7], [7.345, 5.788, 22.705], [7.061, 9.807, 16.175], [5.902, 9.292, 21.178], [6.281, 5.323, 15.165], [4.402, 5.954, 12.749], [2.094, 2.292, 22.712], [6.095, 7.51, 18.476], [9.871, 0.555, 18.328], [2.996, 4.394, 17.385], [2.096, 9.293, 22.711], [5.799, 9.357, 19.123], [3.24, 7.542, 22.288], [7.017, 0.542, 20.885], [4.487, 4.05, 20.701], [1.767, 0.542, 20.898], [3.268, 10.066, 17.762], [0.654, 2.292, 21.18], [5.843, 2.332, 19.162], [3.343, 9.423, 13.33], [8.474, 2.219, 18.231], [9.786, 9.288, 22.651], [8.491, 7.538, 22.277], [9.645, 3.956, 18.443], [7.344, 2.29, 22.7], [4.695, 0.544, 18.622], [1.584, 5.68, 16.357], [0.653, 9.291, 21.179], [1.9, 2.519, 17.396], [7.017, 4.042, 20.886], [5.124, 8.888, 12.562], [8.585, 9.845, 17.496], [3.4, 2.206, 18.658], [7.014, 7.54, 20.893], [3.24, 4.042, 22.287], [9.786, 5.789, 22.648], [8.49, 4.039, 22.276], [0.145, 5.797, 18.916], [2.55, 7.171, 17.115], [4.537, 5.793, 22.662], [2.444, 5.094, 14.613], [2.094, 5.793, 22.707], [4.61, 3.935, 18.54], [5.449, 8.086, 16.707], [7.982, 7.282, 18.315], [4.539, 9.295, 22.657], [5.9, 5.79, 21.184], [3.936, 0.835, 14.965], [4.825, 3.308, 14.043], [1.31, 7.595, 11.415], [5.993, 7.385, 14.198], [6.878, 2.136, 17.925], [9.286, 7.513, 15.146], [6.956, 0.326, 12.481], [9.689, 7.392, 13.657], [2.288, 0.234, 10.525], [6.107, 3.544, 17.152], [0.504, 3.973, 16.917], [3.29, 6.196, 13.804], [1.429, 0.775, 15.31], [2.149, 9.87, 15.062], [0.981, 1.872, 13.88], [3.497, 0.996, 13.436]]}, "structure_after_r2SCAN": {"cell_angstrom": [10.5, 10.5, 28.0], "elements": "Si Si O O Si O Si O Si Si O O O O O O Si O O Si O O Si O O O O O Si O O O O Si O O Si Si O O Si O Si Si O O Si Si O O O O O O Si O O O O O O O Si O O Si O Si Si O O Si O O O Hf Hf O Hf Hf O Hf Hf O O O O O O Hf O O O O O O O O O Hf Hf O O O Hf Hf O O O Hf O O O O Hf O Hf O O Hf Hf O Hf Hf Hf Hf O O O O O Hf O Hf O O O O O Hf O O O Hf Be O Be Ca Be Be O O Ca O O Be Be O O O", "tags": "1010111100011110001000011011000000011001111000111010100111000110000100011122122211121221221112212221211211121222212111221211212111222211212111221111111111111111", "positions_angstrom": [[1.016, 4.588, 11.532], [3.743, 7.962, 6.328], [2.041, 8.846, 11.905], [6.683, 7.696, 8.223], [9.124, 8.377, 12.506], [1.267, 7.748, 9.704], [6.192, 4.013, 13.917], [2.721, 5.623, 9.372], [7.82, 4.75, 7.381], [2.595, 2.684, 7.658], [5.491, 1.182, 6.494], [4.383, 0.783, 10.848], [7.813, 0.492, 14.85], [10.193, 7.001, 16.27], [3.418, 7.607, 14.342], [7.615, 5.301, 8.9], [2.109, 6.927, 8.638], [10.08, 1.79, 8.494], [6.052, 6.495, 10.688], [6.416, 6.373, 9.108], [4.412, 10.348, 8.456], [3.906, 3.559, 7.977], [4.159, 0.345, 6.92], [8.873, 1.943, 12.882], [7.514, 8.247, 12.207], [9.396, 4.462, 7.218], [6.543, 4.59, 12.45], [6.316, 9.641, 10.179], [6.806, 7.455, 6.611], [1.114, 6.364, 7.506], [6.284, 1.548, 8.991], [2.072, 2.208, 9.094], [2.573, 7.153, 5.476], [4.028, 4.717, 9.098], [5.128, 5.672, 8.445], [0.458, 4.058, 10.03], [10.378, 8.723, 9.566], [6.64, 1.864, 7.426], [7.368, 5.939, 6.356], [10.389, 3.975, 12.559], [7.059, 4.257, 16.101], [2.321, 3.674, 11.948], [10.395, 2.353, 12.649], [9.496, 8.738, 6.683], [3.752, 9.564, 6.028], [1.523, 3.654, 6.984], [6.412, 9.396, 11.77], [0.503, 2.469, 9.656], [4.638, 4.277, 10.539], [0.493, 5.216, 5.288], [9.37, 9.924, 12.951], [6.892, 3.44, 7.148], [1.297, 6.127, 11.773], [9.544, 8.254, 8.244], [1.056, 6.641, 5.914], [9.863, 8.16, 11.038], [0.449, 10.152, 9.501], [0.402, 1.76, 11.149], [3.296, 7.754, 7.892], [2.926, 1.389, 6.767], [8.011, 1.134, 7.028], [8.244, 4.773, 17.016], [5.34, 5.31, 11.584], [10.473, 7.84, 5.731], [5.292, 7.533, 5.996], [9.605, 1.288, 7.0], [10.063, 10.273, 6.618], [5.364, 0.394, 9.691], [0.107, 3.94, 6.28], [7.954, 8.522, 6.141], [10.096, 2.412, 5.892], [8.234, 0.541, 13.314], [6.045, 0.814, 17.167], [0.128, 9.272, 18.866], [1.588, 4.005, 20.773], [8.307, 0.504, 22.155], [2.862, 2.922, 13.671], [4.306, 7.51, 20.58], [3.06, 0.506, 22.165], [5.721, 2.256, 21.055], [5.399, 5.64, 18.9], [9.727, 7.556, 18.221], [3.308, 8.698, 16.227], [9.558, 4.008, 20.569], [0.357, 2.324, 18.874], [9.557, 0.507, 20.573], [4.356, 2.26, 22.531], [7.758, 8.133, 15.246], [4.306, 0.51, 20.577], [0.474, 5.756, 21.055], [2.792, 1.852, 15.617], [7.375, 3.291, 14.796], [4.714, 10.032, 15.128], [9.555, 7.507, 20.57], [1.587, 7.508, 20.775], [0.496, 0.948, 16.611], [9.605, 2.259, 22.529], [7.165, 9.257, 22.579], [7.164, 5.752, 22.584], [6.922, 9.787, 16.064], [5.721, 9.256, 21.057], [6.186, 5.282, 15.086], [4.372, 5.911, 12.713], [1.914, 2.256, 22.59], [5.944, 7.474, 18.379], [9.724, 0.519, 18.206], [2.84, 4.373, 17.298], [1.915, 9.257, 22.59], [5.637, 9.326, 19.003], [3.059, 7.506, 22.167], [6.836, 0.506, 20.763], [4.306, 4.014, 20.579], [1.586, 0.506, 20.777], [3.129, 10.031, 17.647], [0.474, 2.256, 21.058], [5.694, 2.301, 19.046], [3.309, 9.397, 13.256], [8.327, 2.191, 18.113], [9.606, 9.252, 22.529], [8.31, 7.503, 22.156], [9.514, 3.921, 18.337], [7.163, 2.254, 22.578], [4.551, 0.512, 18.5], [1.46, 5.637, 16.256], [0.473, 9.256, 21.058], [1.76, 2.487, 17.286], [6.837, 4.006, 20.765], [5.09, 8.842, 12.494], [8.433, 9.814, 17.404], [3.26, 2.175, 18.538], [6.833, 7.504, 20.771], [3.059, 4.006, 22.166], [9.605, 5.754, 22.526], [8.309, 4.004, 22.154], [-0.007, 5.763, 18.818], [2.414, 7.13, 17.021], [4.356, 5.757, 22.541], [2.374, 5.059, 14.539], [1.913, 5.757, 22.586], [4.464, 3.904, 18.427], [5.322, 8.024, 16.596], [7.82, 7.264, 18.191], [4.358, 9.259, 22.536], [5.719, 5.754, 21.062], [3.803, 0.776, 14.913], [4.791, 3.265, 13.929], [1.282, 7.586, 11.385], [5.901, 7.338, 14.145], [6.733, 2.107, 17.816], [9.188, 7.495, 15.076], [6.918, 0.29, 12.418], [9.656, 7.371, 13.606], [2.307, 0.244, 10.483], [5.976, 3.508, 17.043], [0.364, 3.941, 16.799], [3.214, 6.159, 13.725], [1.309, 0.732, 15.204], [2.077, 9.855, 14.967], [0.908, 1.848, 13.834], [3.425, 0.966, 13.37]]}, "run_times": ["melt and quench of 2 cells with the learned potential PET-MAD, 64 runs (160 atoms): 3,147 to 11,234 s each on 4 vCPUs (AMD EPYC, Intel Xeon).", "r²SCAN relaxation, 128 runs (160 atoms): 100 to 1,109 s each on 16 vCPUs (AMD EPYC, Intel Xeon).", "HSE06 single point, 4 runs (160 atoms): 388 to 697 s each on 16 vCPUs (AMD EPYC, Intel Xeon)."]}